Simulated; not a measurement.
{"formula": "Sr3CaIrO6", "space_group": "R-3c", "property": "Bader charges", "method": {"name": "r²SCAN, with Bader's analysis of the density", "program": "our DFT code", "known_error": "In our tests on over 100 crystals, our DFT code's and VASP's mean charges of an element differed by 0.01 e in the median, and by about 0.3 e at most, in perchlorates, where our DFT code's match a calculation with all the electrons."}, "notes": ["A Bader charge is not an oxidation state: in a salt it's usually smaller, and in an alloy it also counts how the atoms share the space.", "Our own script averages the atoms' charges, and gives any maximum of the density on a bond between two like atoms of a non-metal or metalloid to those atoms.", "The values leave out spin–orbit coupling.", "The remaining notes are on the crystal's structure and ground state.", "The ground state's two gaps alone don't show whether spin–orbit coupling has inverted the bands.", "The magnetic orders were compared without spin–orbit coupling, which is strong on Ir, and can change which is lowest.", "r²SCAN can choose the wrong magnetic order, or give one to a crystal that really has none."], "caution": "The crystal's structure or ground state is in some doubt; see the notes after the results.", "structure": {"cell": {"a": 9.743, "c": 11.459}, "sites": [["Sr", "18e", 0.3639, 0, 0.25], ["Ca", "6a", 0, 0, 0.25], ["Ir", "6b", 0, 0, 0], ["O", "36f", 0.0239, 0.1798, 0.3946]], "relaxed_in": "r²SCAN", "starting_structure": "a calculated one from the Materials Project"}, "values": {"mean_charges_e": {"Sr": 1.58, "Ca": 1.5, "Ir": 1.58, "O": -1.31}, "mean_basin_volumes_Å3": {"Sr": 16.3, "Ca": 11.8, "Ir": 11.9, "O": 14.0}}, "ground_state": {"method": "r²SCAN", "program": "our DFT code", "energy_above_hull_meV_per_atom": 0, "magnetic_order": "ferromagnetic"}, "notes_on_the_results": {"notes": ["The remaining notes are on the crystal's structure and ground state.", "A distortion to a lower symmetry strains the crystal by up to 0.8% and shifts atoms by up to 0.03 Å, which is averaged out in the structure that is given.", "Without a U, the gap in r²SCAN of a compound with moments on an open d shell can be several times too narrow."]}, "run_times": {"this_property": ["Our DFT code, r²SCAN single point with Bader charges (22 atoms, 128 k-points, spin-polarised): 28 s on 16 vCPUs (AMD EPYC)."]}}